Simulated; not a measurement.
{"formula": "Sc2BC2", "space_group": "I4/mmm", "property": "phonon-limited electrical resistivity", "method": {"name": "Harmonic phonons and their coupling to the electrons by linear response in r²SCAN, without spin–orbit coupling, and then the Boltzmann equation, whose result our own script scales to the converged plasma energy", "program": "dft", "known_error": "In our tests it gave 0.35 to 1.6 times the measured resistivities of 37 compounds, and typically 0.85 times."}, "notes": ["The mesh of phonons stands for a supercell 13 Å wide. The electrons' smearing of 0.4 eV, with which the phonons were calculated, can hide a weak charge-density wave. For the sums over the Fermi surface, the phonons and their coupling were interpolated onto a much denser mesh.", "The resistivity that is given without an axis is the inverse of the conductivity's mean over directions, the mean free path is a mean too, and the plasma energy a root mean square.", "In our tests on 20 superconductors, λ in r²SCAN was typically 1.5 times the value inferred from experiment."], "values": {"resistivity_300K_microohm_cm": 20, "resistivity_by_axis_300K_microohm_cm": {"a": 30, "c": 12}, "resistivity_rise_300K_percent_per_K": 0.49, "resistivity_77K_microohm_cm": 0.92, "resistivity_of_8nm_wire_along_best_of_three_axes_300K_microohm_cm": null, "current_weighted_mean_free_path_300K_nm": 8.0, "drude_lifetime_300K_fs": 16, "electronic_thermal_conductivity_by_wiedemann_franz_300K_W_per_m_K": 36, "plasma_energy_eV": 3.9, "plasma_energy_by_axis_eV": {"a": 2.9, "c": 5.2}, "root_mean_square_fermi_speed_1e6_m_per_s": 0.45, "states_of_both_spins_at_fermi_level_per_eV_per_atom": 0.34, "electron_phonon_coupling_lambda": 0.31, "transport_electron_phonon_coupling": 0.35, "phonon_energy_below_which_half_of_the_transport_coupling_lies_meV": 40, "phonon_energy_below_which_half_of_the_resistivity_at_77K_lies_meV": 27}, "structure": {"cell": {"a": 3.334, "c": 10.655}, "sites": [["Sc", "4e", 0, 0, 0.3476], ["B", "2a", 0, 0, 0], ["C", "4e", 0, 0, 0.1386]], "relaxed_in": "r²SCAN", "starting_structure": "a calculated one from the Materials Project"}, "ground_state": {"method": "r²SCAN", "program": "dft", "energy_above_hull_meV_per_atom": 0, "magnetic_order": "none"}, "notes_on_the_results": {"notes": ["In μΩ cm, the resistivity is 1207 times the transport coupling, λ_tr, over the square of the plasma energy in eV, times 0.74 for how fully 300 K excites the phonons, and times 0.96 for the rest: the current favours the states that scatter least, and the bands change within kT of the Fermi level. The rise with temperature and the value at 77 K are by Ziman's formula, which at 77 K lay 10 to 80% above the full Boltzmann equation in our tests.", "A square wire 8 nm wide along c, the best of three directions at right angles, would have 19.2 μΩ cm, if its walls scatter every electron diffusely. That isn't converged, so it isn't among the values.", "The mean free path isn't scaled to the converged plasma energy, and its convergence with the mesh for the Fermi surface wasn't checked. With an eighth of the points on the mesh for the Fermi surface, the resistivity comes out 6% lower, and changes by up to 10% along single directions, and the wire's differs by 36%. That is usually mostly the coarser mesh's own error, and no error bar. The full mesh's density of states is within 3% of the converged one. The phonons' own mesh wasn't refined. At q = (0.5, 0, 0.5) in the reciprocal axes of the cell that is given, where a distortion would double the primitive cell, the phonons are merely interpolated, so an instability there could be missed."]}, "run_times": {"this_property": ["r²SCAN single point, 2 runs (5 atoms): 4 s (147 k-points) and 8 s (1,728 k-points) on 4 vCPUs (AMD EPYC).", "r²SCAN relaxation (5 atoms, 800 k-points, 3 steps): 8 s on 4 vCPUs (AMD EPYC).", "r²SCAN DFPT electron–phonon coupling with its ground state, Boltzmann resistivity and Eliashberg equations (5 atoms, 256 k-points, 32-point q-mesh, 6,912-point fine k- and q-mesh): 38 min on 16 vCPUs (AMD EPYC).", "Together these used 10 vCPU-hours."]}}